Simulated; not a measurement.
{"formula": "La3Ga5SnO14", "space_group": "P321", "property": "vacancy", "of": {"defect": "O vacancy", "charge": 0}, "method": {"name": "r²SCAN supercell, relaxed in a fixed cell", "program": "dft", "known_error": "In 25 pure metals the vacancy's energy was 0.3 eV from the measured one on average and up to 1.1 eV off, and O's in twelve oxides 0.8 eV and up to 1.9; no alloy or metallic compound was checked, and of magnetic compounds only two oxides, whose O vacancies were 0.3 and 0.9 eV too high."}, "notes": ["Only the neutral defect was calculated, though in a crystal with a gap a charged one may cost less.", "An element's sites are numbered in the order in which the structure lists them.", "The values leave out spin–orbit coupling.", "The remaining notes are on the crystal's structure and ground state.", "The gap in r²SCAN is typically 20 to 30% too narrow, by our tests."], "caution": "Some of these results are doubtful; see the notes after them.", "structure": {"cell": {"a": 8.281, "c": 5.167}, "sites": [["La", "3e", 0.4279, 0, 0], ["Ga", "2d", "1/3", "2/3", 0.4697], ["Ga", "3f", 0.7558, 0, 0.5], ["Sn", "1a", 0, 0, 0], ["O", "2d", "1/3", "2/3", 0.8191], ["O", "6g", 0.0828, 0.2266, 0.7585], ["O", "6g", 0.147, 0.6886, 0.3049]], "relaxed_in": "r²SCAN", "starting_structure": "a measured one from the Crystallography Open Database"}, "values": {"formation_energy_with_its_atom_put_in_its_element_eV": null, "element_as": null, "change_of_net_moment_muB": null}, "ground_state": {"method": "r²SCAN", "program": "dft", "energy_above_hull_meV_per_atom": 0, "magnetic_order": "none"}, "notes_on_the_results": {"notes": ["Its energy isn't settled. Of the 101 atoms over 5.0 Å away, it moves 1 by more than the 0.5 Å that is allowed. The largest such move is O's 0.58 Å, so the supercell may be too small for it, or the crystal unstable. In a supercell of 138 atoms that repeats every 10.3 Å, the calculation gave 4.25 eV for the vacancy on O3, against O₂ molecules. A lone vacancy's energy in this crystal may be very different, so nothing here counts as a value. A learned potential (PET-OMat) gave DFT its first guess."]}, "run_times": {"this_property": ["The learned potential PET-OMat, relaxations of a supercell with a vacancy (137 atoms, 3 defect positions): 3.3 min on 16 vCPUs (AMD EPYC).", "r²SCAN relaxation in a fixed cell, 6 runs (2×2×2 k-mesh): from 1.9 min (137 atoms, 7 steps) to 3.9 min (137 atoms, 12 steps) on 16 vCPUs (AMD EPYC), summing to 17 min.", "r²SCAN single point, 16 runs: from 29 s (137 atoms, 2×2×2 k-mesh) to 2.7 min (137 atoms, 2×2×2 k-mesh, spin-polarised) on 16 vCPUs (AMD EPYC), summing to 24 min.", "r²SCAN single point, 2 runs (23 atoms): 21 s (48 k-points) and 26 s (72 k-points) on 4 vCPUs (AMD EPYC).", "Together these used 12 vCPU-hours.", "Its runs, timed or not, include those on the perfect crystal, but not any shared ones behind its element's energy."]}}